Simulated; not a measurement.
{"formula": "HgS", "space_group": "Fddd", "property": "spin–orbit splittings at the band edges", "method": {"name": "r²SCAN with spin–orbit coupling", "program": "dft", "known_error": "In our tests on 11 semiconductors with no atom heavier than tellurium, r²SCAN's split-off energies were typically 5% under the measured ones (in Carrier and Wei, arXiv:cond-mat/0403409), while its gaps are usually too narrow, and its spin splittings have had only one test against measurement (Sakano et al., arXiv:1205.3005)."}, "notes": ["The bands, and so the gap, were made self-consistent with spin–orbit coupling, with no atom moved.", "The crystal has an inversion, which with time reversal keeps every level twofold, so no band's spins are split.", "The remaining notes are on the crystal's structure and ground state.", "Without spin–orbit coupling, a narrow gap in r²SCAN+rVV10 of a compound of Sb, Te, Hg or Tl can be too wide as well as too narrow."], "caution": "The crystal's structure or ground state is in some doubt; see the notes after the results.", "values": {"r²SCAN_gap_without_the_coupling_eV": 0.69, "r²SCAN_gap_with_the_coupling_eV": 0.7, "valence_top_at": "Γ", "conduction_bottom_at": "Γ", "valence_spin_splitting_meV": 0, "valence_spin_splitting_coefficient_α_eV_Å": 0, "conduction_spin_splitting_meV": 0, "conduction_spin_splitting_coefficient_α_eV_Å": 0}, "measured": ["Measured on HgS (α, P3121): band gap 2.03 eV (direct).", "Measured on HgS (P3121): band gap 2.1 eV (red form).", "Measured on HgS (hexagonal, P3121): band gap 2.0 eV (300 K)."], "structure": {"origin_choice": 2, "cell": {"a": 7.833, "b": 11.19, "c": 12.353}, "sites": [["Hg", "16f", 0.125, 0.3351, 0.125], ["S", "16g", 0.125, 0.125, 0.2716]], "relaxed_in": "r²SCAN+rVV10", "starting_structure": "a calculated one from the Alexandria database"}, "ground_state": {"method": "r²SCAN+rVV10", "program": "dft", "energy_above_hull_meV_per_atom": 206, "magnetic_order": "none"}, "notes_on_the_results": {"notes": ["Without the coupling, neither edge is a threefold level that lies clear of the other bands, so no split-off energy is given.", "The remaining notes are on the crystal's structure and ground state.", "The crystal lies 206 meV per atom above another structure of this formula, a measured one (COD 9012082) in space group P3_221."]}, "run_times": {"this_property": ["r²SCAN single point, 2 runs (8 atoms): 8 s (32 k-points) and 14 s (189 k-points) on 4 vCPUs (AMD EPYC).", "r²SCAN single point with band energies (8 atoms, 105 k-points, bands at 95 k-points): 9 s on 16 vCPUs (AMD EPYC).", "r²SCAN single point with band energies (8 atoms, 105 k-points, bands at 5 k-points): 10 s on 4 vCPUs (AMD EPYC).", "r²SCAN+SOC single point with band energies (8 atoms, 4×4×4 k-mesh, with a search for the band edges over many further k-points): 9 s on 16 vCPUs (AMD EPYC).", "Together these used 6.9 vCPU-minutes."]}}